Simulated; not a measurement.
{"material": "amorphous AlN", "defect": "As in place of Al", "method": "These results are calculated by density functional theory, in the hybrid HSE06 unless a key names another functional. The film is modelled by 6 periodic cells, with no surface, which were chosen from 12 for a low energy and a wide gap. First the learned potential PET-MAD-S 1.6 quenched them from the melt at about 100 K/ps, with springs to keep hot anions from pairing. r²SCAN then aged each by keeping whichever of over 100 local disturbances lowered it, and r²SCAN+rVV10 relaxed it to zero stress. Plain r²SCAN then relaxed its atoms once more. Each site is a random Al atom of a cell. The film only relaxes about the defect, and isn't melted or annealed with it, so an impurity that was there during growth may be bonded otherwise. Our plane-wave PAW DFT code relaxed each charge at fixed volume and spin, first in r²SCAN (500 eV) from distorted starts and from the neighbouring charges' structures, and then in HSE06 (450 eV) from the best of those, at the k-point (¼, ¼, ¼), with Γ too for the band edges. Spin–orbit coupling and zero-point motion are left out. Charged cells have Kumagai and Oba's correction, and vertical levels that of Gake et al., both in our own code, with the film's dielectric constants from perturbation theory in r²SCAN, at Γ in one to three of its cells.", "known_error": "In our tests, mostly on vacancies, H and main-group guests in oxides and nitrides, a site's thermodynamic level in HSE06 moved by 0.05 eV in VASP at the same structures (root mean square), by 0.2 in a cell four times as large, and by 0.2 with 60% more starts, which moved a mean of six sites by 0.1. Most hardly moved, and a few by 1 eV or more. Those starts moved HSE06's vertical levels by 0.4 eV, and formation energies in both HSE06 and r²SCAN by 0.2, apart from two sites in Si₃N₄. Where we compared them, HSE06's gaps of such cells lay from about 1.5 eV under measured ones (SiO₂ and AlN) to about 1 over (Nb₂O₅), so whether a level near an edge is in a real film's gap isn't settled.", "check_against_measurements": "We found no measured level of an identified defect in an amorphous nitride. In HSE06, eleven vertical levels in amorphous oxides were 0.9 eV from measured absorption, photoemission and detrapping energies (root mean square), which misses our bar of 0.6, though an absorption also has the attraction that these leave out. The error in a change was 1.2 eV, against 2.1 for predicting none. HSE06's thermodynamic levels in two silicate glasses failed against redox potentials in melts: under 80% of pairs were in order, and changes were worse than predicting none. A melt compensates each charge and these cells don't, and the errors follow the defect's charge, by about 1 eV for each unit.", "definitions": "A level is the Fermi level at which two relaxed charges are equal in energy, whatever barrier lies between them. A vertical level keeps the atoms of its first charge, and has no attraction between electron and hole. Each method's edges are its own highest filled and lowest empty levels of the same cell with nothing added. They can be tail states, and they and the film's own traps can lie on the miscoordinated atoms that a fast quench leaves. U is the level at which a charge gains an electron less that at which it loses one. It is given only at sites where every carrier is on or beside the defect, and the spin on the As changes in both steps with no bond between anions made or broken, so its mean needn't be the difference of the mean levels. A carrier counts as spread if under about half of it lies in a sphere of 15 atoms' volume. So small a cell can't hold a shallow, hydrogen-like state. A state with no unpaired electron is spin-restricted. Each method has its own state of each charge, which is the lowest that it found, except that one with a spread carrier has to be 0.7 eV lower to count, and one with a carrier trapped elsewhere 0.5 eV. Charges that weren't tried can be lower, as the film itself can trap further carriers. A bond is any contact within 0.45 Å of the covalent radii's sum that no third atom bridges at over 80°. Formation energies have the Fermi level at the method's own valence edge, and exchange atoms with black As and fcc Al. They leave out what the glass itself gained, where undoing the defect shows a gain. If the As held all the change, its formal valence would be the charge plus 3. An atom's spin or share is that in its Voronoi cell.", "charges_tried": ["+2", "+1", "0", "−1"], "site": "3 of 6", "place_angstrom": [0.58, 10.03, 2.76], "bonds_of_the_Al_that_was_there_in_r2scan": "N at 1.89, N at 1.92, N at 1.92, N at 1.96 Å", "the_host_cells_atoms_by_number_of_bonds_in_r2scan": {"Al": {"4": 52, "5": 2}, "N": {"3": 3, "4": 48, "5": 3}}, "structure_before_relaxing_made_from_the_r2scan_host": {"lattice_angstrom": [[10.705, 0.008, -0.05], [0.007, 10.596, -0.036], [-0.052, -0.034, 10.426]], "positions_angstrom": {"Al1": [0.18, 5.6, 6.19], "Al2": [9.74, 8.95, 0.03], "Al3": [0.81, 7.41, 4.49], "Al4": [8.64, 6.79, 5.51], "Al5": [7.85, 10.58, 8.71], "Al6": [9.98, 5.23, 3.28], "Al7": [3.62, 3.82, 0.92], "Al8": [7.0, 4.4, 2.62], "Al9": [1.84, 9.58, 0.05], "Al10": [10.07, 8.92, 7.12], "Al11": [5.59, 8.86, 8.34], "Al12": [6.46, 2.64, 7.84], "Al13": [5.96, 7.33, 3.9], "Al14": [3.19, 8.7, 2.7], "Al15": [0.47, 6.68, 9.17], "Al16": [4.3, 9.15, 5.43], "Al17": [2.91, 1.41, 4.51], "Al18": [7.41, 5.04, 7.98], "Al19": [2.12, 4.31, 3.84], "Al20": [-0.01, 2.29, 3.28], "Al21": [10.33, 1.39, 9.77], "Al22": [5.8, 7.03, 6.64], "Al23": [6.03, 1.78, 0.34], "Al24": [1.86, 9.56, 5.66], "Al25": [9.73, 3.55, 8.34], "Al26": [4.44, 5.4, 8.62], "Al27": [6.27, 4.8, 10.29], "Al28": [8.94, 8.24, 2.96], "Al29": [2.64, 1.92, 9.81], "Al30": [7.32, 9.58, 5.58], "Al31": [3.19, 8.3, 8.06], "Al32": [1.85, 4.06, 8.41], "Al33": [8.57, 0.94, 3.85], "Al34": [0.53, 4.23, 0.77], "Al35": [9.81, 0.95, 6.47], "Al36": [3.13, 6.24, 6.01], "Al37": [1.28, 0.94, 7.89], "Al38": [5.68, 10.45, 3.06], "Al39": [5.76, 1.91, 4.73], "Al40": [8.4, 3.54, 5.39], "Al41": [3.64, 7.24, 0.07], "Al42": [3.62, 3.23, 6.63], "Al43": [4.62, 9.96, 0.2], "Al44": [8.93, 6.2, 0.75], "Al45": [4.25, 5.97, 2.02], "Al46": [4.13, 0.78, 7.37], "Al47": [8.62, 3.26, 1.11], "Al48": [0.91, 7.22, 1.64], "Al49": [5.06, 4.71, 4.13], "Al50": [3.23, 1.11, 2.06], "Al51": [6.83, 8.67, 0.51], "Al52": [8.11, 7.39, 8.66], "Al53": [8.48, 0.32, 1.46], "N54": [9.85, 3.17, 10.23], "N55": [0.58, 10.27, 6.71], "N56": [6.72, 3.4, 0.99], "N57": [0.59, 3.99, 2.74], "N58": [9.0, 1.91, 2.27], "N59": [4.45, 5.41, 0.15], "N60": [7.79, 5.81, 9.69], "N61": [6.46, 10.6, 1.27], "N62": [7.19, 8.9, 9.14], "N63": [4.9, 6.19, 5.27], "N64": [6.61, 1.32, 9.07], "N65": [4.46, 1.24, 3.45], "N66": [10.4, 7.02, 3.04], "N67": [0.54, 9.0, 1.15], "N68": [2.75, 3.11, 5.08], "N69": [5.2, 2.13, 6.54], "N70": [2.11, 7.81, 9.44], "N71": [4.82, 8.82, 3.64], "N72": [5.82, 8.92, 6.45], "N73": [8.43, 8.01, 1.15], "N74": [1.66, 8.97, 3.89], "N75": [5.11, 8.23, 0.43], "N76": [7.69, 7.96, 4.39], "N77": [6.9, 0.4, 4.43], "N78": [9.37, 5.09, 5.05], "N79": [5.91, 5.89, 2.78], "N80": [3.18, 10.01, 1.32], "N81": [4.1, 2.0, 0.57], "N82": [2.02, 3.67, 10.25], "N83": [10.42, 1.91, 7.93], "N84": [4.74, 7.16, 8.19], "N85": [9.12, 0.07, 10.19], "N86": [3.3, 0.11, 5.81], "N87": [2.81, 7.11, 1.82], "N88": [0.28, 5.02, 7.99], "N89": [6.64, 3.56, 4.31], "N90": [1.51, 1.14, 3.07], "N91": [8.14, 3.51, 7.27], "N92": [2.87, 8.1, 6.28], "N93": [10.35, 7.49, 5.97], "N94": [7.57, 6.6, 7.03], "N95": [9.39, 10.05, 2.99], "N96": [3.17, 4.89, 7.42], "N97": [8.66, 4.9, 2.04], "N98": [3.66, 4.38, 2.74], "N99": [1.35, 0.59, 9.76], "N100": [5.85, 4.27, 8.54], "N101": [9.58, 2.03, 4.94], "N102": [4.12, 9.98, 8.68], "N103": [2.76, 2.12, 7.95], "N104": [9.89, 8.01, 8.79], "N105": [0.11, 6.04, 0.43], "N106": [8.57, 10.18, 6.89], "N107": [1.65, 5.79, 4.98], "As108": [0.58, 10.03, 2.76]}}, "gap_in_hse06_ev": 3.42, "gap_in_r2scan_ev": 2.65, "levels": [{"charges": "+2/+1", "above_valence_edge_in_hse06_ev": 1.77, "below_conduction_edge_in_hse06_ev": 1.65, "above_valence_edge_in_r2scan_ev": 1.04}, {"charges": "+1/0", "above_valence_edge_in_hse06_ev": 0.96, "below_conduction_edge_in_hse06_ev": 2.46, "above_valence_edge_in_r2scan_ev": 0.42}, {"charges": "0/−1", "above_valence_edge_in_hse06_ev": 3.38, "below_conduction_edge_in_hse06_ev": 0.04, "above_valence_edge_in_r2scan_ev": 2.64}, {"charges": "+2/0", "above_valence_edge_in_hse06_ev": 1.37, "below_conduction_edge_in_hse06_ev": 2.06, "above_valence_edge_in_r2scan_ev": 0.73}], "vertical_levels": [{"from_charge": "+1", "to_charge": "+2", "above_valence_edge_in_hse06_ev": -0.27, "below_conduction_edge_in_hse06_ev": 3.69, "notes_on_hse06": ["Here it lies within the valence band."]}, {"from_charge": "+1", "to_charge": "0", "above_valence_edge_in_hse06_ev": 2.27, "below_conduction_edge_in_hse06_ev": 1.16}, {"from_charge": "−1", "to_charge": "0", "above_valence_edge_in_hse06_ev": 0.76, "below_conduction_edge_in_hse06_ev": 2.66}], "u_by_charge_in_hse06_ev": {"+1": -0.81, "0": 2.42}, "states_in_hse06": [{"charge": "+2", "unpaired_electrons": 0, "lowest_of_the_charges_tried_at_fermi_levels": "below 1.37 eV", "formation_energy_in_r2scan_ev": 2.61, "correction_included_in_hse06_ev": 0.84, "bonds_of_the_added_As": "N at 1.75, N at 1.85, N at 1.85, N at 1.86 Å", "unpaired_electrons_tried_in_either_method": [0], "starts": {"HSE06": 1, "r²SCAN": 13}, "largest_force_ev_per_angstrom": 0.022, "relaxed_positions_of_atoms_that_moved_over_0.15_angstrom": {"Al14": [3.82, 8.61, 2.14], "Al41": [3.71, 7.19, -0.08], "Al43": [4.67, 10.07, 0.06], "N74": [1.45, 9.05, 3.99], "N75": [5.04, 8.3, 0.62]}}, {"charge": "+1", "unpaired_electrons": 1, "carriers": "on or beside the defect", "formation_energy_in_r2scan_ev": 3.66, "correction_included_in_hse06_ev": 0.27, "bonds_of_the_added_As": "N at 1.78, N at 1.89, N at 1.89 Å", "atoms_with_most_spin": [{"atom": "N90", "spin": 0.44, "from_the_added_atom_angstrom": 2.5, "bonds": "Al at 1.90, Al at 1.91, Al at 1.94 Å"}, {"atom": "As108", "spin": 0.25}], "unpaired_electrons_tried_in_either_method": [1], "starts": {"HSE06": 1, "r²SCAN": 18}, "largest_force_ev_per_angstrom": 0.046, "relaxed_positions_of_atoms_that_moved_over_0.15_angstrom": {"Al14": [3.79, 8.65, 2.15], "Al17": [3.17, 1.59, 4.53], "Al41": [3.69, 7.23, -0.07], "Al42": [3.82, 3.32, 6.73], "Al43": [4.59, 10.15, 0.07], "Al49": [4.9, 4.54, 4.18], "N65": [4.64, 1.28, 3.42], "N68": [3.36, 3.41, 4.98], "N74": [1.37, 9.08, 3.94], "N75": [4.99, 8.38, 0.6], "N90": [1.8, 1.55, 3.21], "N98": [3.6, 4.34, 2.58]}}, {"charge": "0", "unpaired_electrons": 0, "carriers": "on or beside the defect", "lowest_of_the_charges_tried_at_fermi_levels": "above 1.37 eV and below 3.38 eV", "formation_energy_in_r2scan_ev": 4.07, "bonds_of_the_added_As": "N at 1.88, N at 1.88, N at 1.94 Å", "unpaired_electrons_tried_in_either_method": [0, 2], "starts": {"HSE06": 1, "r²SCAN": 31}, "largest_force_ev_per_angstrom": 0.03, "relaxed_positions_of_atoms_that_moved_over_0.15_angstrom": {"Al17": [3.27, 1.68, 4.64], "Al19": [2.19, 4.04, 3.73], "Al39": [5.92, 1.92, 4.78], "Al42": [3.95, 3.36, 6.83], "Al43": [4.5, 10.16, 0.19], "Al49": [4.92, 4.57, 4.24], "Al50": [3.31, 1.29, 2.2], "N65": [4.67, 1.29, 3.47], "N68": [3.56, 3.48, 5.08], "N69": [5.35, 2.02, 6.61], "N74": [1.54, 9.06, 3.81], "N75": [5.05, 8.42, 0.31], "N80": [3.08, 10.16, 1.4], "N90": [1.94, 1.94, 3.4], "N98": [3.63, 4.33, 2.59], "As108": [0.43, 10.08, 2.59]}}, {"charge": "−1", "unpaired_electrons": 1, "carriers": "on or beside the defect", "lowest_of_the_charges_tried_at_fermi_levels": "above 3.38 eV", "formation_energy_in_r2scan_ev": 6.72, "correction_included_in_hse06_ev": -0.07, "bonds_of_the_added_As": "N at 1.86, N at 1.89, Al at 2.50, Al at 2.66 Å", "atoms_with_most_spin": [{"atom": "As108", "spin": 0.42}, {"atom": "N67", "spin": 0.16, "from_the_added_atom_angstrom": 2.8, "bonds": "Al at 1.75, Al at 1.80, Al at 1.81 Å"}], "other_minima": [{"uncorrected_energy_over_this_in_hse06_ev": 0.17, "unpaired_electrons": 1}], "unpaired_electrons_tried_in_either_method": [1], "starts": {"HSE06": 2, "r²SCAN": 26}, "largest_force_ev_per_angstrom": 0.011, "relaxed_positions_of_atoms_that_moved_over_0.15_angstrom": {"Al9": [1.44, 10.25, 0.72], "Al15": [0.26, 6.71, 9.2], "Al17": [3.26, 1.63, 4.62], "Al19": [2.19, 4.05, 3.73], "Al29": [2.62, 2.16, 9.73], "Al31": [3.12, 8.05, 7.97], "Al32": [1.92, 4.96, 8.68], "Al36": [3.14, 6.12, 5.91], "Al39": [5.92, 1.9, 4.81], "Al42": [3.77, 3.23, 6.86], "Al43": [4.18, 9.98, 0.03], "Al49": [4.89, 4.5, 4.26], "Al50": [3.4, 1.41, 2.17], "Al51": [6.68, 8.79, 0.53], "N65": [4.7, 1.32, 3.47], "N67": [0.58, 8.73, 0.73], "N68": [3.5, 3.44, 5.08], "N69": [5.31, 1.98, 6.61], "N70": [2.16, 6.95, 9.14], "N75": [4.91, 8.37, 0.35], "N80": [3.1, 10.26, 1.49], "N82": [2.04, 3.88, 10.23], "N90": [1.97, 1.97, 3.33], "N95": [9.3, 9.93, 3.0], "N99": [1.29, 0.88, 9.92], "N102": [3.9, 9.84, 8.59], "N103": [2.85, 1.95, 7.92], "N104": [9.74, 8.0, 8.72], "As108": [0.41, 10.29, 3.0]}}]}